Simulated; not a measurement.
{"property": "adsorption energy", "adsorbate": "Mo(CO)6", "adsorbate_name": "hexacarbonylmolybdenum", "adsorbate_formula": "C6MoO6", "surface": "bare monoclinic HfO₂(001)", "series": ["Adsorption of compounds of Mo on bare monoclinic HfO₂(001), changing the ligands", "Adsorption of Mo(CO)6 on monoclinic HfO₂(001), changing how the surface is ended"], "definition": "The energy of the slab with one adsorbate, less those of the relaxed clean slab and the free adsorbate, so that a negative one means binding. It has no zero-point, thermal or spin–orbit term.", "method": "Plane-wave PAW DFT, with a dipole correction and Gaussian smearing of 0.01 eV, extrapolated to none. r²SCAN+rVV10 relaxed the slabs at a cutoff of 570 eV with the Γ point. rev-vdW-DF2, RPBE-D3, HSE06-D3 and ωB97M-V are self-consistent single points on those structures, at 510 eV (570 for ωB97M-V). D3 is the dftd3 library's, with zero damping for RPBE and Becke–Johnson damping for HSE06. The free adsorbate is in a box, at Γ, relaxed from a conformer that the learned potential OrbMol chose. The DFT code's cutoffs are the middle of a smooth edge, and its single points have its search for lower electronic states. The slab's runs have no spin, and that with the adsorbate was tested for a magnetic state.", "slab": "The slab was cut from the bulk crystal, with 4 trilayers, of which the lowest is held. Its back is bare and relaxed. Its cell has 64 O and 32 Hf, and one adsorbate on one side, which is 0.95 per nm².", "search": "The learned potential PET-MAD with D3 and another learned potential proposed poses from 240 starts and 64 further moves. DFT took a few steps in 10 trials, and went on to relax 1. The search was for the whole molecule, and didn't look for its reactions, whose products may lie much lower. Starts were put in contact, so a barrier may lie between the gas and a structure here.", "known_errors": "Against 25 measured energies of small molecules on bare MgO, TiO₂ and ZnO, r²SCAN+rVV10 passed our check. It missed them by 0.12 eV on average (20% of their mean), always binding too strongly, and changes between like cases by 0.08 eV (23%). The other methods' errors in the energies were 9% in rev-vdW-DF2, 17% in RPBE-D3, 24% in HSE06-D3 and 19% in ωB97M-V. None of those adsorbates had Mo, so this case counts as unchecked. In 76 adsorptions of molecules on silicon and, less often, its oxide and nitride, mostly weak ones, the mean differences from our values corrected to CCSD(T) were 8% (0.05 eV) for r²SCAN+rVV10, 10% for rev-vdW-DF2, 12% for ωB97M-V, 15% for RPBE-D3 and 17% for HSE06-D3. In 70 random cases, two searches that were at least as thorough as this one differed by over 0.05 eV in five (by up to 1.2 eV, or about 50%), and in a sixth only one of them found a minimum with the molecule whole. So a lower structure is missed in a few per cent or more. In 25 cases, 1.3 to 2 times the area moved the energy by 0.02 eV on average (1%), and 0.19 at most. In 27 cases on nine crystalline faces, a slab half as thick again moved it by 0.01 eV on average (1%) and 0.08 at most, but on rutile TiO₂(110) the thickness moved it by up to 0.3 eV (12%).", "notes": ["The energies here count from a higher, metastable form."], "adsorption_energy_eV": {"r²SCAN+rVV10": -2.29, "rev-vdW-DF2": -1.71, "RPBE-D3": -1.28, "HSE06-D3": -2.53, "ωB97M-V": -2.15}, "agreement": "The 5 functionals agree on the sign. They span 1.25 eV, or 55% of r²SCAN+rVV10's value.", "in_r²SCAN+rVV10": {"geometry": {"about": "A bond here is a distance within 0.4 Å of the sum of two covalent radii, or 0.3 Å with H.", "binding": "1 of its O is bonded to 2 Hf of the surface; 1 of its O is bonded to 1 Hf of the surface; 1 of its C is bonded to 1 O of the surface. Within the slab 2 Hf–O bonds opened and 1 Hf–O bond formed.", "bonds_to_the_surface": {"adsorbate O (which had bonds to 1 C) to surface Hf (which had bonds to 6 O)": {"ang": [2.08], "bond_index_ICOBI": [0.55]}, "adsorbate O (which had bonds to 1 C) to surface Hf (which had bonds to 5 O)": {"ang": [2.22, 2.34], "bond_index_ICOBI": [0.37, 0.29]}, "adsorbate C (which had bonds to 1 Mo and 1 O) to surface O (which had bonds to 2 Hf)": {"ang": [1.27], "bond_index_ICOBI": [1.41]}}, "height_of_its_lowest_O_over_the_outermost_O_ang": -0.17, "its_most_changed_bonds_free_and_adsorbed_ang": {"C–O": [[1.141, 1.369], [1.141, 1.198], [1.141, 1.136], [1.141, 1.139]], "Mo–C": [[2.054, 2.187], [2.054, 1.93], [2.054, 2.103], [2.054, 2.066]]}, "angles_free_and_adsorbed_deg": {"at its bonded C": [[179.9], [120.2]]}, "largest_move_in_the_slab_but_for_H_ang": {"O": 1.52}, "shortest_distance_to_its_periodic_images_ang": 4.03}, "parts_of_the_energy_eV": {"straining_the_slab": 4.27, "straining_the_adsorbate": 3.39, "between_its_periodic_images_without_the_slab": -0.01, "joining_the_two_in_those_shapes": -9.94}, "rVV10's_term_within_the_whole_eV": -0.58, "bader_charges_e": {"net_on_the_adsorbate's_atoms": -0.14, "at_its_closest_bonds_before_and_after": {"surface Hf (which had bonds to 6 O)": [2.67, 2.7], "adsorbate C (which had bonds to 1 Mo and 1 O)": [0.93, 1.18], "surface O (which had bonds to 2 Hf)": [-1.32, -1.31], "adsorbate O (which had bonds to 1 C)": [-1.18, -1.32]}}, "dipole_of_the_free_adsorbate_debye": 0.0, "shift_of_the_vacuum_level_on_adsorption_eV": 0.38, "structure": {"about": "In Å, from the slab's nearest atom, with z along the outward normal.", "cell_ang": [[10.179, 0.0, 0.0], [0.0, 10.368, 0.0], [0.0, 0.0, 31.0]], "adsorbate": ["Mo 2.06 -0.34 2.33", "C 1.88 1.72 2.41", "O 1.77 2.85 2.46", "C 2.85 -0.31 4.23", "O 3.31 -0.28 5.28", "C 3.71 -0.15 1.35", "O 4.53 0.00 0.48", "C 0.04 -0.51 2.89", "O -1.07 -0.60 3.10", "C 1.20 -0.27 0.32", "O 1.98 -0.52 -0.77", "C 2.24 -2.39 2.35", "O 2.35 -3.53 2.41"], "nearest_atoms_of_the_slab": ["O 0.00 0.00 0.00", "Hf 2.19 -2.25 -1.91", "Hf 3.79 0.79 -1.45", "O 3.64 -0.92 -2.71", "O 2.77 2.16 -0.57", "O 1.26 -1.28 -3.65", "O 7.26 -0.52 -0.80", "O 3.09 -3.50 -0.65", "Hf -1.43 0.71 -1.33", "O 5.27 1.92 -2.15", "O 2.92 1.62 -3.19", "O 0.15 1.95 -2.20", "O 0.46 -3.19 -2.23", "Hf 2.31 0.14 -4.52", "O 0.60 4.59 -0.80"]}}, "orbital_levels_from_the_vacuum_eV": {"about": "A thin slab's edges differ from a thick crystal's, and may be those of either face. An empty level within 1.2 eV of the vacuum is left out.", "r²SCAN+rVV10": {"clean_slab_over_the_whole_zone": {"highest_filled": -7.39, "lowest_empty": -3.16}, "free_adsorbate": {"highest_filled": -6.56, "lowest_empty": -2.65}, "with_the_adsorbate_on_the_mesh": {"highest_filled": -6.36, "lowest_empty": -3.54, "shares_of_those_on_the_adsorbate": [0.96, 0.0]}}, "HSE06": {"clean_slab_over_the_whole_zone": {"highest_filled": -8.09, "lowest_empty": -2.76}, "free_adsorbate": {"highest_filled": -6.91, "lowest_empty": -2.27}, "with_the_adsorbate_on_the_mesh": {"highest_filled": -6.69, "lowest_empty": -3.19, "shares_of_those_on_the_adsorbate": [0.96, 0.0]}}}, "runs_below": "They are those on the slab with its adsorbate, and any that ran out of memory. The references' had like inputs, and are left out with their warnings. The first steps were stopped after six on purpose, which the DFT code can call a failure.", "run_times": ["relaxations with a learned potential, and not DFT (109 atoms): 60 s on one shared H100.", "search for poses with the learned potential PET-MAD-S 1.6.0 and D3 (109 atoms): 1,254 s on 16 vCPUs (AMD EPYC).", "r²SCAN+rVV10 first steps from several poses in the DFT code, 3 runs (109 atoms): 308 to 745 s each on 8 vCPUs (Intel Xeon).", "r²SCAN+rVV10 relaxation (109 atoms): 569 s on 8 vCPUs (Intel Xeon).", "r²SCAN+rVV10 single point (109 atoms): 753 s on 8 vCPUs (Intel Xeon).", "rev-vdW-DF2 and RPBE single points (109 atoms): 71 s on 8 vCPUs (Intel Xeon).", "HSE06 single point (109 atoms): 478 s on 8 vCPUs (AMD EPYC).", "ωB97M-V single point (109 atoms): 2,372 s on 8 vCPUs (Intel Xeon)."]}